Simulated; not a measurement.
{"formula": "MgHf5Pd6", "space_group": "Immm", "property": "plasma frequency and Fermi velocity", "method": {"name": "r²SCAN", "program": "The DFT code and BoltzTraP2 26.3.1", "known_error": "In our tests on 28 metals, its plasma frequencies missed the measured ones by 13% in the median and were mostly too high, most of all in the magnets Fe and FeSn, at 1.7 and 2.6 times the measured."}, "notes": ["BoltzTraP2 interpolated the bands from 2800 irreducible k-points. The sums over the Fermi surface are at 300 K, without spin–orbit coupling. The plasma frequency is Drude's, unscreened. All electrons are taken to have one mean free path λ, which isn't calculated. Correlations that make electrons heavier are left out."], "values": {"plasma_frequency_eV": 3.67, "rms_fermi_velocity_1e5_m_per_s": 3.55, "resistivity_times_mean_free_path_1e-16_ohm_m2": 14.4, "lowest_plasma_frequency_eV": 2.73, "highest_plasma_frequency_eV": 4.33, "resistivity_times_mean_free_path_along_best_axis_1e-16_ohm_m2": 11.0, "resistivity_times_mean_free_path_along_worst_axis_1e-16_ohm_m2": 23.6}, "structure": {"cell": {"a": 4.646, "b": 6.626, "c": 14.093}, "sites": [["Mg", "2a", 0, 0, 0], ["Hf", "2d", 0.5, 0, 0.5], ["Hf", "4i", 0, 0, 0.3331], ["Hf", "4j", 0.5, 0, 0.1579], ["Pd", "4h", 0, 0.2308, 0.5], ["Pd", "8l", 0, 0.263, 0.1794]], "relaxed_in": "r²SCAN", "starting_structure": "a calculated one from the Alexandria database"}, "ground_state": {"method": "r²SCAN", "program": "dft", "energy_above_hull_meV_per_atom": 59, "magnetic_order": "none"}, "notes_on_the_results": {"notes": ["The plasma frequency is 4.33 eV along b, 3.78 along a and 2.73 along c, with a root mean square of 3.67. On their own k-mesh, these sums have 0.74 states per eV and atom at the Fermi level.", "The resistivity times λ is 11.0 × 10⁻¹⁶ Ω m² along b, 13.2 along a and 23.6 along c, with a harmonic mean of 14.4."]}, "run_times": {"this_property": ["r²SCAN single point with band energies, 12 runs (12 atoms, 192 k-points): from 13 s (bands at 159 k-points) to 68 s (bands at 587 k-points) on 16 vCPUs, summing to 7.2 min.", "BoltzTraP2, band interpolation and Boltzmann transport, 5 runs (12 atoms, 8 bands): from 4 s (65 irreducible k-points) to 53 s (2,800 irreducible k-points) on 4 vCPUs (AMD EPYC), summing to 80 s.", "Together these used 2.0 vCPU-hours."]}}